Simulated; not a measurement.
{"formula": "LiCl·H2O", "space_group": "Cmcm", "property": "refractive index and optical absorption", "method": {"name": "r²SCAN by independent particles, moved to HSE06's gap, without excitons, local fields, phonons or spin–orbit coupling", "program": "dft", "known_error": "In our tests on 54 crystals with direct gaps over 1.2 eV, it missed the refractive index measured below the gap by 3% on average, while Abbe numbers were about a quarter too high, and absorption near the edge was often only half the measured."}, "notes": ["The onsets share the error of HSE06's gap. In our tests on 19 crystals other than halides to which it gave over 6 eV, HSE06 missed the measured gap, mostly an edge of absorption, by 0.65 eV on average, and was usually too narrow.", "The remaining notes are on the crystal's structure and ground state.", "The gap in r²SCAN is typically 20 to 30% too narrow, by our tests."], "structure": {"cell": {"a": 7.592, "b": 7.681, "c": 7.591}, "sites": [["Li", "4a", 0, 0, 0], ["Li", "4c", 0, 0.3197, 0.25], ["O", "8f", 0, 0.2652, 0.507], ["H", "16h", 0.1004, 0.3147, 0.5705], ["Cl", "8g", 0.2389, 0.0248, 0.25]], "relaxed_in": "r²SCAN", "starting_structure": "a measured one from the Crystallography Open Database"}, "values": {"refractive_index_at_long_wavelengths": 1.61, "electronic_permittivity": 2.59, "refractive_index_at_589_nm": 1.63, "refractive_index_at_589_nm_by_polarisation": {"along a": 1.64, "along b": 1.61, "along c": 1.62}, "birefringence_at_long_wavelengths": 0.029, "birefringence_at_589_nm": 0.029, "abbe_number": 56, "onset_of_direct_absorption_at_1_per_μm_eV": 6.99, "onset_above_band_gap_eV": 0.05, "onset_of_direct_absorption_at_10_per_μm_eV": 7.57, "direct_absorption_at_589_nm_per_μm": 0, "efficiency_of_an_ideal_solar_cell_0.5_μm_thick_by_direct_absorption_percent": 0.0}, "measured": ["Measured on LiCl(H2O) (tetragonal, P42/nmc): refractive index 1.63 (at 589 nm)."], "ground_state": {"method": "r²SCAN", "program": "dft", "energy_above_hull_meV_per_atom": 0, "magnetic_order": "none"}, "notes_on_the_results": {"notes": ["Every transition is moved up by 0.79 eV, which makes the least direct gap 6.95 eV, as in HSE06. That is also its band gap, to within 0.02 eV.", "The transition across r²SCAN's least direct gap, at Γ, is allowed: its Kane energy 2|p|²/m is 3.36 eV, as a mean over polarisations (0.00 along a, 10 along b and 0.00 along c). Another strong transition lies only 0.08 eV higher, and isn't counted.", "Some polarisation reaches 1 per μm at 6.95 eV, and at 7.23 eV all of them do, a spread of 0.28 eV. By axis, it is first reached at 7.23 eV along a, 6.95 eV along b and 7.03 eV along c.", "Up to 14 eV, the mean ε₂, smoothed, has peaks of 4.1 at 10.7 eV and 4.6 at 12.0 eV."]}, "run_times": {"this_property": ["HSE06 single point with band energies (20 atoms, 32 k-points, bands at 1 k-point): 11 s on 16 vCPUs (AMD EPYC).", "r²SCAN single point with independent-particle optics, 2 runs (20 atoms, 72 k-points): 9 s (1 k-point for the optics, 38 empty bands) and 2.0 min (56 empty bands) on 4 vCPUs (AMD EPYC).", "Together these used 12 vCPU-minutes."]}}